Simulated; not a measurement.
{"formula": "KTl2Cu2F7", "space_group": "I4/mmm", "property": "orbital make-up of the electronic states", "method": {"name": "r²SCAN+U (U = 3 eV on Cu), with Löwdin's projections of the states", "program": "our DFT code", "known_error": "In our tests on eleven compounds of Cr to Ni, VASP's U, which acts on other orbitals than our DFT code's, gave the d states 1 to 9 points more of the valence edge, in one made the lowest empty state another band's, and moved the d states' centre up by up to 0.4 eV and the anion's p down by up to 0.6 in the five where those were compared, while another choice of orbitals often changes a share by 10 to 60% of itself."}, "notes": ["Our DFT code projects the states on free atoms' orbitals, made orthogonal by Löwdin's method, and our own script averages over energy, so counts and shares are approximate.", "A shell's centre is the mean energy of the middle 80% of its filled states, over all its element's atoms, and its marks are the means around their 10% and 90% points. Its count includes its share of the bonds, so a formally empty shell has one too.", "What a shell has below the lowest energy that is counted, as in the 2s bands of N, O and F, is left out, so its count can be short.", "Energies are from the valence-band top, and states are counted down to −12 eV, or −17 for K 3p and Tl 6s. A shell may have gaps between its marks, so its centre is a mean and needn't be a level. Weight in a distant band can pull a mark far out, and the centre too.", "The U lowers the filled states of the shell that it acts on and raises the empty ones, so these figures depend on its size.", "The shares of the highest filled and the lowest empty state are means over any states that are degenerate with them. Those within 0.3 eV can differ, since a flatter band nearby can outweigh that state.", "The rest of the states lies in shells that aren't named, such as most elements' outer s, or in no orbital, as between the atoms. Most metals' empty p shells aren't projected on, so their neighbours' counts and shares take in part of that weight.", "These states are calculated without spin–orbit coupling, which would split Tl 6p.", "The remaining notes are on the crystal's structure and ground state.", "In our tests on five chlorides and bromides, the gap in r²SCAN with a U was up to 1.5 eV too narrow. We have tested no fluoride, whose gap may be several eV too narrow.", "r²SCAN+U can choose the wrong magnetic order, or give one to a crystal that really has none.", "Where Cu is beyond divalent, the gap and the moments can be false: r²SCAN with a U gave both to LaCuO₃, whose films are paramagnetic metals (Wang et al., arXiv:2504.07369, 2025)."], "caution": "The crystal's structure or ground state is in some doubt; see the notes after the results.", "structure": {"cell": {"a": 4.162, "c": 21.214}, "sites": [["K", "2a", 0, 0, 0], ["Tl", "4e", 0, 0, 0.1806], ["Cu", "4e", 0, 0, 0.4094], ["F", "2b", 0, 0, 0.5], ["F", "4e", 0, 0, 0.3209], ["F", "8g", 0, 0.5, 0.0892]], "relaxed_in": "r²SCAN+U (U = 3 eV on Cu)", "starting_structure": "a calculated one from the Alexandria database"}, "values": {"filled_shells": {"K 3p": {"electrons_per_atom": 6.0, "centre_eV": -11.44, "lower_mark_eV": -11.5, "upper_mark_eV": -11.4}, "Tl 6s": {"electrons_per_atom": 1.8, "centre_eV": -2.71, "lower_mark_eV": -5.4, "upper_mark_eV": -1.0}, "Tl 6p": {"electrons_per_atom": 0.5, "centre_eV": -3.55, "lower_mark_eV": -5.3, "upper_mark_eV": -1.7}, "Cu 3d": {"electrons_per_atom": 9.1, "centre_eV": -3.58, "lower_mark_eV": -5.8, "upper_mark_eV": -1.5}, "F 2p": {"electrons_per_atom": 5.7, "centre_eV": -3.41, "lower_mark_eV": -5.4, "upper_mark_eV": -1.8}}, "shares_within_0.3_eV_of_the_valence_band_top_percent": {"Cu 3d": 51, "F 2p": 48, "the rest": 1}, "shares_within_0.3_eV_of_the_conduction_band_bottom_percent": {"Cu 3d": 79, "F 2p": 15, "Tl 6p": 1, "the rest": 5}, "shares_of_the_highest_filled_state_percent": {"F 2p": 50, "Cu 3d": 49, "the rest": 1}, "shares_of_the_lowest_empty_state_percent": {"Cu 3d": 80, "F 2p": 10, "Tl 6p": 2, "the rest": 7}}, "ground_state": {"method": "r²SCAN+U", "program": "our DFT code", "energy_above_hull_meV_per_atom": 15, "magnetic_order": "antiferromagnetic"}, "notes_on_the_results": {"notes": ["The highest energy at which K 3p holds most of the states is −11.36 eV, and the next band begins 1.70 eV above that.", "The remaining notes are on the crystal's structure and ground state.", "The electrons with a U may settle in several states, and this is the lowest that a search found in this cell."]}, "run_times": {"this_property": ["Our DFT code, r²SCAN+U single point with density of states (24 atoms, 5×5×5 k-mesh, 10×10×10 k-mesh for the density of states, spin-polarised): 83 s on 16 vCPUs (AMD EPYC)."]}}